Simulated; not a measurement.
{"formula": "GdLuAs2", "space_group": "R-3m", "property": "band gap", "method": {"name": "HSE06, without phonons or spin–orbit coupling", "program": "dft", "known_error": "In our tests HSE06 closed several narrow gaps, of up to 0.3 eV, and an optical one of 0.75 eV. A zero can also be false where the real crystal has a lower symmetry."}, "notes": ["The run keeps the crystal's symmetry, so it could miss a gap that needs orbitals or charges to order.", "The remaining notes are on the crystal's structure and ground state.", "r²SCAN can choose the wrong magnetic order in a metal."], "caution": "The crystal's structure or ground state is in some doubt; see the notes after the results.", "structure": {"cell": {"a": 4.089, "c": 20.024}, "sites": [["Gd", "3a", 0, 0, 0], ["Lu", "3b", 0, 0, 0.5], ["As", "6c", 0, 0, 0.2472]], "relaxed_in": "r²SCAN", "starting_structure": "a calculated one from the Alexandria database"}, "values": {"band_gap_eV": 0.0}, "ground_state": {"method": "r²SCAN", "program": "dft", "energy_above_hull_meV_per_atom": 4, "band_gap_eV": 0.0, "magnetic_order": "ferromagnetic", "kind_of_order_is_decided_in_this_method": false}, "notes_on_the_results": {"notes": ["Neither spin has a gap at the Fermi level in HSE06.", "The remaining notes are on the crystal's structure and ground state.", "The magnetic order is undecided, since the lowest states are too close to rank with confidence."]}, "run_times": {"this_property": ["HSE06 single point with band energies, 2 runs (4 atoms, 196 k-points, bands at 1 k-point, spin-polarised): 28 to 65 s each on 16 vCPUs (Intel Xeon).", "PBEsol+U single point, 2 runs (4 atoms, 36 k-points, spin-polarised): 5 s each on 4 vCPUs (Intel Xeon).", "PBEsol+U search for the lowest filling of the orbitals (4 atoms, 36 k-points, spin-polarised, light settings): 5 s on 4 vCPUs (Intel Xeon).", "Together these used 26 vCPU-minutes."]}}